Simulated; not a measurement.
{"formula": "Sc3Au", "space_group": "Pnma", "property": "orbital make-up of the electronic states", "method": {"name": "r²SCAN, with Löwdin's projections of the states", "program": "our DFT code", "known_error": "In our tests on 61 crystals, our DFT code and VASP agreed within 0.05 eV on a centre and 1 point on a share nine times in ten, but another choice of orbitals often changes a share by 10 to 60% of itself, and typically moves a centre by 0.1 eV, or by 0.3 for an early metal's d and 0.7 for a metal's p."}, "notes": ["Our DFT code projects the states on free atoms' orbitals, made orthogonal by Löwdin's method, and our own script averages over energy, so counts and shares are approximate.", "A shell's centre is the mean energy of the middle 80% of its filled states, over all its element's atoms, and its marks are the means around their 10% and 90% points. Its count includes its share of the bonds, so a formally empty shell has one too.", "Energies are from the Fermi level, and states are counted down to −12 eV, or −17 for Sc 3d. A shell may have gaps between its marks, so its centre is a mean and needn't be a level. Weight in a distant band can pull a mark far out, and the centre too.", "Densities of states are of both spins, and are converged to about 5%, except beside narrow peaks and in dips. Those at the Fermi level are averaged over about 0.1 eV, so beside a steep edge they take in its tail.", "The rest of the states lies in shells that aren't named, such as most elements' outer s, or in no orbital, as between the atoms. Most metals' empty p shells aren't projected on, so their neighbours' counts and shares take in part of that weight.", "The d shell of Sc is wide enough to take in part of the neighbours' states, so its weight in the filled states and at the Fermi level can be too high.", "These states are calculated without spin–orbit coupling, which would split Au 5d."], "structure": {"cell": {"a": 6.299, "b": 8.869, "c": 6.291}, "sites": [["Sc", "4c", 0.0091, 0.25, 0.0927], ["Sc", "8d", 0.221, 0.0492, 0.721], ["Au", "4c", 0.4585, 0.25, 0.987]], "relaxed_in": "r²SCAN", "starting_structure": "a calculated one from the Alexandria database"}, "values": {"filled_shells": {"Sc 3d": {"electrons_per_atom": 1.9, "centre_eV": -1.31, "lower_mark_eV": -4.6, "upper_mark_eV": -0.3}, "Au 5d": {"electrons_per_atom": 9.5, "centre_eV": -5.24, "lower_mark_eV": -5.5, "upper_mark_eV": -4.9}}, "states_at_the_fermi_level_per_eV_per_atom": 0.25, "mean_states_per_eV_per_atom_in_ranges_from_the_fermi_level": {"−1.5 to 0 eV": 0.88, "−0.3 to 0 eV": 0.74, "0 to 0.3 eV": 0.26, "0 to 1.5 eV": 1.4}, "shares_at_the_fermi_level_percent": {"Sc 3d": 72, "Au 5d": 3, "the rest": 25}, "states_at_the_fermi_level_per_eV_per_atom_of_its_element": {"Sc 3d": 0.25, "Au 5d": 0.027}}, "ground_state": {"method": "r²SCAN", "program": "our DFT code", "energy_above_hull_meV_per_atom": 30, "magnetic_order": "none"}, "notes_on_the_results": {"notes": ["Within 1.5 eV of the Fermi level the density of states, per eV and atom and averaged over about 0.1 eV, is highest (2.25) at +0.70 eV. Within 1.5 eV of the Fermi level it is lowest (0.21) at +0.05 eV."]}, "run_times": {"this_property": ["Our DFT code, r²SCAN single point with density of states (16 atoms, 144 k-points, 968-point k-mesh for the density of states): 54 s on 16 vCPUs (AMD EPYC)."]}}